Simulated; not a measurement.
{"formula": "Sn2SbTe", "space_group": "I4_1/amd", "property": "relaxed structure and formation energy", "method": {"name": "r²SCAN+rVV10", "program": "dft"}, "notes": ["A learned potential took the relaxation's first steps, and DFT finished it. No distortion of lower symmetry was looked for, except any that an order of spins or orbitals brings, so the crystal may be unstable against one.", "The values with spin–orbit coupling rest on a further run, with no atom moved. All the others leave it out.", "The hull is built from a list of measured and predicted phases of these elements, in the same method. Most of those were relaxed by a learned potential and then loosely by DFT, which in a few left the potential's cell as it was.", "The states at the Fermi level are averaged over about 0.1 eV.", "The formation energy is relative to grey Sn, rhombohedral Sb and trigonal Te.", "Our list of phases has no other structure of this formula, so none was compared."], "structure": {"origin_choice": 2, "cell": {"a": 6.163, "c": 12.541}, "sites": [["Sn", "8e", 0, 0.25, 0.1175], ["Sb", "4a", 0, 0.75, 0.125], ["Te", "4b", 0, 0.25, 0.375]], "relaxed_in": "r²SCAN+rVV10", "before_relaxation": {"source": "a calculated one from the Alexandria database", "space_group": "I4_1/amd", "origin_choice": 2, "cell": {"a": 6.216, "c": 12.906}, "sites": [["Sn", "8e", 0, 0.25, 0.1138], ["Sb", "4a", 0, 0.75, 0.125], ["Te", "4b", 0, 0.25, 0.375]]}}, "values": {"formation_energy_eV_per_atom": -0.125, "energy_above_hull_meV_per_atom": 24, "cohesive_energy_eV_per_atom": 3.18, "band_gap_eV": 0.0, "states_at_fermi_level_per_eV_per_atom": 0.37, "unenhanced_sommerfeld_coefficient_mJ_per_K2_per_mol_of_atoms": 0.87, "density_g_per_cm3": 6.79, "volume_Å3_per_atom": 29.77, "magnetic_order": "none", "formation_energy_with_spin_orbit_eV_per_atom": -0.117, "band_gap_with_spin_orbit_eV": 0.0, "states_at_fermi_level_with_spin_orbit_per_eV_per_atom": 0.37, "dimensions_of_bonding": 3, "is_polar": false, "nearest_neighbours_Å": {"Sn–Sb": 3.04, "Sn–Te": 3.08}, "neighbours": {"Sn": "3 Sb (1 at 3.04 and 2 at 3.08 Å) and 3 Te (2 at 3.08 and 1 at 3.23 Å)", "Sb": "6 Sn (2 at 3.04 and 4 at 3.08 Å) [octahedron]", "Te": "6 Sn (4 at 3.08 and 2 at 3.23 Å) [TeSn₆ octahedron]"}, "lowest_mixture_of_other_formulas": [{"formula": "SnTe", "space_group": "Fm-3m", "share_of_atoms": 0.5, "formation_energy_eV_per_atom": -0.283, "structure_is_from": "the Materials Project"}, {"formula": "SnSb", "space_group": "C2/m", "share_of_atoms": 0.5, "formation_energy_eV_per_atom": -0.014, "structure_is_by_analogy": true}], "energy_above_that_mixture_meV_per_atom": 24}, "notes_on_the_results": {"notes": ["Through its 3 Te, Sn shares edges with 2 Sn, and corners with 11 Sn (Sn–Te–Sn 88 to 180°). That count leaves out Sb.", "No lower state came from starting with parallel or opposed spins."], "on_the_method": {"known_error": "On compounds with a large volume per atom in our tests, it missed measured formation enthalpies by 0.06 eV per atom and volumes by 1.7% on average. Its competing phases and elements may have used any of our builds. Put on one zero, their energies agreed within 0.13 meV per atom in nine of ten, but about one magnetic run in fifty ended in another state."}}, "run_times": {"relaxation_and_ground_state": ["The learned potential PET-MAD, first guess at the structure, which DFT may not use (8 atoms): 12 s on 4 vCPUs (AMD EPYC).", "r²SCAN+rVV10 single point, 7 runs (8 atoms): from 7 s (147 k-points, light settings) to 18 s (147 k-points, spin-polarised, light settings) on 4 vCPUs (AMD EPYC), summing to 81 s.", "r²SCAN+rVV10 single point, 3 runs (16 atoms, 64 k-points, spin-polarised, light settings): 10 to 11 s each on 16 vCPUs (AMD EPYC), summing to 32 s.", "r²SCAN+rVV10 relaxation, 2 runs (8 atoms): 9 s (147 k-points, 5 steps) and 10 s (392 k-points, 4 steps) on 16 vCPUs (AMD EPYC).", "r²SCAN+rVV10 single point with band energies (8 atoms, 200 k-points, bands at 99 k-points): 9 s on 16 vCPUs (AMD EPYC).", "r²SCAN+rVV10 single point with density of states (8 atoms, 75 k-points, 600-point k-mesh for the density of states): 14 s on 4 vCPUs (AMD EPYC).", "r²SCAN+rVV10+SOC single point with density of states (8 atoms, 75 k-points, 600-point k-mesh for the density of states): 16 s on 16 vCPUs (AMD EPYC).", "Together these used 27 vCPU-minutes."]}}